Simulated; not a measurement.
{"formula": "Pt12CuIn3", "space_group": "P4/mmm", "property": "Bader charges", "method": {"name": "r²SCAN, with Bader's analysis of the density", "program": "our DFT code", "known_error": "In our tests on over 100 crystals, our DFT code's and VASP's mean charges of an element differed by 0.01 e in the median, and by about 0.3 e at most, in perchlorates, where our DFT code's match a calculation with all the electrons."}, "notes": ["Sites are numbered by element in the order of the structure's list, and are given only where an element's atoms differ by 0.05 e or more.", "A Bader charge is not an oxidation state: in a salt it's usually smaller, and in an alloy it also counts how the atoms share the space.", "Our own script averages the atoms' charges, and gives any maximum of the density on a bond between two like atoms of a non-metal or metalloid to those atoms.", "Electrons between the atoms, as in an electride, count as an atom's unless the density has a maximum there.", "The values leave out spin–orbit coupling."], "structure": {"cell": {"a": 3.988, "c": 15.845}, "sites": [["Pt", "1a", 0, 0, 0], ["Pt", "1b", 0, 0, 0.5], ["Pt", "2g", 0, 0, 0.245], ["Pt", "4i", 0, 0.5, 0.117], ["Pt", "4i", 0, 0.5, 0.3722], ["Cu", "1c", 0.5, 0.5, 0], ["In", "1d", 0.5, 0.5, 0.5], ["In", "2h", 0.5, 0.5, 0.2443]], "relaxed_in": "r²SCAN", "starting_structure": "a calculated one from the Alexandria database"}, "values": {"mean_charges_e": {"Pt": -0.33, "Cu": 0.51, "In": 1.16}, "charges_of_unlike_sites_e": {"Pt1": -0.15, "Pt2": -0.4, "Pt3": -0.4, "Pt4": -0.28, "Pt5": -0.38}, "mean_basin_volumes_Å3": {"Pt": 17.0, "Cu": 10.1, "In": 12.6}}, "ground_state": {"method": "r²SCAN", "program": "our DFT code", "energy_above_hull_meV_per_atom": 18, "magnetic_order": "none"}, "run_times": {"this_property": ["Our DFT code, r²SCAN single point with Bader charges (16 atoms, 864 k-points): 41 s on 16 vCPUs (Intel Xeon)."]}}